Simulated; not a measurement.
{"film": "amorphous In–Zn oxide (In:Zn = 1:1)", "defect": "an oxygen vacancy", "method": "Plane-wave PAW DFT in VASP 6.6.1, with the potentials In_d, Ga_d_GW, Zn, O and H, at 450 eV, in a periodic amorphous cell of about 72 metal atoms, made self-consistent at the one k-point (¼, ¼, ¼). Each run begins with a rough one in PBEsol, which in a charged cell gives a BRMIX warning, as it starts from neutral atoms. Every run is a single point at a structure that r²SCAN relaxed in our DFT code, in a cell that a learned potential had quenched. A defect's structure is a minimum from a search about one site. It needn't be the lowest there, nor its charge the stable one. The cell has one defect for about 100 O, and a uniform background cancels any charge. Its O are matched to the perfect film's by the least movement, which also names any vacant site, and a distance from the defect is from the nearest of that site and its H. The O K edge is the absorption of X-rays by one O's 1s electron, in the dipole approximation, as the mean of three polarisations. The cell is made self-consistent, without spin, with a whole 1s electron or half of one taken from that O and from the cell, in the meta-GGA r²SCAN or LAK. With that density held, the empty levels are found at four special k-points. A line's energy is its level, plus the cost in total energy of the whole hole in the same functional, plus one constant for each method, which puts crystalline ZnO's highest peak at 537.6 eV, the median of seven published spectra, which span 1.1 eV. Lines are Gaussians, 1 eV wide at half height, and there are no vibrations or excitations of a second electron. Everything is for 528 to 548 eV. The edge is where the cross-section first reaches 0.25 Mb, the mean energy is weighted by it, and a peak is a maximum that stands out by 3% of the highest. An initial-state shift is the depth of r²SCAN's 1s level with no hole, less the mean in the perfect cell. For that, the levels of the half of the atoms that lie furthest from the defect are aligned with the perfect cell's. The O is the hydroxyl's, or at a vacancy the one within 4 Å whose level the vacancy changes most, up or down. It's compared with the O at the same site of the perfect film. A film's spectrum would be the mean over all its O. The initial-state shifts aren't corrected for the charged defect's periodic images or background. In, Ga and Zn count as bonded to O within 2.65, 2.35 and 2.5 Å, and to H within 2.45, 2.2 and 2.25, and H to O within 1.3.", "film's_making": "The film is modelled by 7 cubic, periodic and stoichiometric cells of 162 atoms, with no surface and no hydrogen of their own. A learned potential cooled each from a melt, at 10 K/ps from 1,900 to 700 K, at no pressure. 5 more of this film's cells were dropped for beginning to crystallise. r²SCAN relaxed the cells to zero pressure, though a cube keeps a shear stress of about 1 GPa, and aged them: it put a vacancy (neutral, and +2) or a proton at each O, or a hydride beside each metal atom, relaxed, undid that and relaxed again, and kept any form that was over 0.04 eV lower with no O–O or metal–metal bond. A wider search can still find lower ones. A sputtered or ALD film isn't made so, and its structure may differ.", "known_errors": "At three sites in r²SCAN with a whole hole, a 3×3×3 mesh in place of the four k-points changed the cross-section by 1% on average, and moved the edge and peaks by at most 0.1 eV, though a faint peak can come or go. No larger cell was tried, and no second code has repeated a spectrum.", "lab_check": "Six measured peaks of crystalline β-Ga₂O₃, In₂O₃ and Mg(OH)₂ were compared with our nearest ones. On the scale that we had fixed beforehand, from the highest peaks of ZnO and MgO, r²SCAN's with a whole hole were 1.0 eV off on average, or 30% of the peaks' spacing, which misses our bar of 15%. That matched different peaks of MgO, so after seeing the spectra we set the scale here on ZnO alone. On it the miss is 0.5 eV (15%) with a whole hole in either functional, which is no fresh test. Half a hole does as well on the oxides, but gives no separate first peak in the hydroxide. The heights weren't checked, and we found no measured spectrum of a film like these or of a defect.", "series": "O K edges: oxygen vacancies in amorphous In–Zn oxide (In:Zn = 1:1)", "cell": {"name": "cell 7, site 147", "atoms_with_no_defect": "In36 Zn36 O90", "side_Å": 12.81, "film's_density_g/cm³": 6.32}, "charge": "+2", "metals_about_the_vacant_site_in_the_perfect_film": "InZn2", "atoms_within_4_Å_of_the_defect_or_described_below,_by_their_numbers_in_this_cell,_xyz_in_Å": "the vacant site: 0.00 0.00 0.00; O 103: 1.22 -1.05 0.75; Zn 37: 0.69 -1.70 -0.87; In 2: 1.69 0.99 0.72; O 73: -0.82 1.79 -1.11; Zn 52: -2.17 0.98 -0.14; O 102: 0.53 1.47 2.44; O 141: -0.72 -2.74 -1.60; O 106: 1.87 2.79 -0.32; O 81: 1.50 -1.54 -2.61; Zn 56: -1.47 1.34 2.74; Zn 54: -0.34 -1.89 2.80; O 110: -3.12 0.09 -1.56; O 116: 3.41 0.44 -0.81; Zn 65: -2.51 -1.72 -1.81; Zn 50: -0.06 3.50 -0.53; O 132: -1.69 -0.52 3.08; Zn 60: -1.84 1.34 -2.76; O 129: -3.05 1.47 1.41; Zn 38: 0.71 -0.14 -3.67; In 0: 2.91 -1.62 2.09; Zn 71: 2.84 2.00 -1.91; O 87: 3.33 0.70 2.06; O 79: 1.52 1.63 -3.30", "about_this_form": ["The film doesn't go back once this defect is undone, so its changes include a lasting rearrangement."], "O": "atom 129", "is": "the most changed O within 4 Å", "neighbours_(and_how_many_O_each_metal_has)": "Zn at 1.85 Å (3 O), Zn at 2.01 Å (4 O), Zn at 2.07 Å (4 O), In at 2.09 Å (5 O)", "from_the_defect_Å": 3.67, "in_the_perfect_film": "Zn at 1.95 Å (4 O), Zn at 2.00 Å (4 O), Zn at 2.02 Å (4 O), In at 2.13 Å (5 O)", "moved_from_there_Å": 0.2, "initial-state_shift_in_r²SCAN_eV": 0.59, "of_which_the_change_from_the_perfect_film_eV": 0.51, "absorption_in_the_perfect_film": {"cross-section_in_Mb_at_every_0.5_eV_from_528_eV": {"r²SCAN, whole hole": "0.00 0.00 0.00 0.00 0.00 0.02 0.05 0.12 0.24 0.46 0.73 0.91 1.02 0.98 0.84 0.79 0.81 0.80 0.78 0.79 0.80 0.74 0.66 0.58 0.50 0.46 0.41 0.34 0.31 0.33 0.37 0.42 0.45 0.44 0.41 0.39 0.40 0.41 0.43 0.42 0.41", "r²SCAN, half a hole": "0.00 0.00 0.00 0.00 0.02 0.04 0.08 0.15 0.28 0.46 0.65 0.82 1.01 1.05 0.94 0.90 0.95 0.95 0.90 0.88 0.95 0.96 0.89 0.76 0.68 0.61 0.49 0.42 0.41 0.43 0.47 0.51 0.51 0.48 0.47 0.47 0.47 0.47 0.48 0.47 0.49", "LAK, whole hole": "0.00 0.00 0.00 0.00 0.00 0.02 0.06 0.13 0.27 0.52 0.78 0.92 0.99 0.92 0.80 0.75 0.77 0.75 0.74 0.75 0.77 0.72 0.64 0.55 0.48 0.44 0.38 0.32 0.30 0.32 0.36 0.41 0.44 0.43 0.39 0.38 0.39 0.41 0.42 0.42 0.40"}, "peaks_in_eV_(and_Mb)": {"r²SCAN, whole hole": "534.1 (1.03), 544.2 (0.45)", "r²SCAN, half a hole": "534.3 (1.07), 536.3 (0.96), 538.3 (0.97), 543.8 (0.52)", "LAK, whole hole": "534.0 (0.99), 537.9 (0.77), 544.2 (0.44)"}, "edge_eV": {"r²SCAN, whole hole": 532.03, "r²SCAN, half a hole": 531.91, "LAK, whole hole": 531.94}, "mean_energy_eV": {"r²SCAN, whole hole": 538.67, "r²SCAN, half a hole": 538.86, "LAK, whole hole": 538.61}}, "absorption_with_the_defect": {"cross-section_in_Mb_at_every_0.5_eV_from_528_eV": {"r²SCAN, whole hole": "0.00 0.00 0.00 0.00 0.00 0.02 0.07 0.17 0.39 0.72 0.88 0.81 0.82 0.77 0.66 0.68 0.80 0.89 0.85 0.74 0.62 0.57 0.58 0.54 0.49 0.46 0.46 0.44 0.38 0.38 0.44 0.49 0.48 0.46 0.46 0.49 0.49 0.43 0.38 0.35 0.34", "r²SCAN, half a hole": "0.00 0.00 0.00 0.00 0.01 0.04 0.09 0.20 0.41 0.67 0.85 0.96 0.97 0.78 0.69 0.74 0.89 1.01 1.02 0.91 0.79 0.76 0.72 0.66 0.59 0.58 0.56 0.49 0.47 0.52 0.56 0.56 0.54 0.53 0.58 0.60 0.54 0.47 0.43 0.40 0.39", "LAK, whole hole": "0.00 0.00 0.00 0.00 0.00 0.03 0.09 0.22 0.48 0.77 0.80 0.74 0.79 0.72 0.63 0.67 0.79 0.86 0.80 0.70 0.59 0.55 0.56 0.52 0.47 0.44 0.45 0.41 0.37 0.37 0.43 0.47 0.46 0.45 0.46 0.48 0.46 0.41 0.37 0.35 0.33"}, "peaks_in_eV_(and_Mb)": {"r²SCAN, whole hole": "533.0 (0.88), 536.5 (0.89), 543.6 (0.49), 545.7 (0.50)", "r²SCAN, half a hole": "533.8 (1.00), 536.8 (1.03), 543.3 (0.56), 545.4 (0.60)", "LAK, whole hole": "532.7 (0.82), 534.0 (0.79), 536.4 (0.86), 545.6 (0.48)"}, "edge_eV": {"r²SCAN, whole hole": 531.72, "r²SCAN, half a hole": 531.64, "LAK, whole hole": 531.57}, "mean_energy_eV": {"r²SCAN, whole hole": 538.74, "r²SCAN, half a hole": 538.88, "LAK, whole hole": 538.67}}, "change_from_the_perfect_film_eV": {"edge": {"r²SCAN, whole hole": -0.31, "r²SCAN, half a hole": -0.27, "LAK, whole hole": -0.37}, "mean energy": {"r²SCAN, whole hole": 0.07, "r²SCAN, half a hole": 0.02, "LAK, whole hole": 0.06}}, "run_times": ["r²SCAN ground state, with core levels and field gradients, in VASP, 2 runs (161 to 162 atoms): 623 to 746 s each on 16 vCPUs (AMD EPYC).", "r²SCAN single point with a core hole, and its absorption at that density, in VASP, 2 runs (161 to 162 atoms): 1,557 to 2,507 s each on 16 vCPUs (Intel Xeon).", "r²SCAN single point with half a core hole, and its absorption at that density, in VASP, 2 runs (161 to 162 atoms): 1,092 to 2,605 s each on 16 vCPUs (AMD EPYC).", "LAK single point with a core hole, and its absorption at that density, in VASP, 2 runs (161 to 162 atoms): 1,963 to 2,022 s each on 16 vCPUs (AMD EPYC).", "LAK ground state, with core levels and field gradients, in VASP, 2 runs (161 to 162 atoms): 893 to 999 s each on 16 vCPUs (AMD EPYC)."]}